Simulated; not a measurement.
{"formula": "Mn2GaCrO6", "space_group": "P1", "property": "band gap", "method": {"name": "HSE06, without phonons or spin–orbit coupling", "program": "dft", "known_error": "In our tests on 44 magnetic insulators of 3d metals, HSE06 missed the measured gap, mostly an edge of absorption, by 0.7 eV on average, and was usually too wide."}, "notes": ["Whether the gap is direct is judged in the zone of the magnetic cell, which is twice as large as the crystal's primitive cell and folds its bands.", "Excitations within a partly filled d shell can absorb light far below this gap.", "The remaining notes are on the crystal's structure and ground state.", "r²SCAN+U can choose the wrong magnetic order, or give one to a crystal that really has none."], "caution": "The crystal's structure or ground state is in some doubt; see the notes after the results.", "structure": {"cell": {"a": 4.979, "b": 5.032, "c": 5.335, "alpha": 64.53, "beta": 62.24, "gamma": 61.12}, "sites": [["Mn", "1a", 0, 0, 0], ["Mn", "1a", 0.4931, 0.5001, 0.5108], ["Ga", "1a", 0.1933, 0.2104, 0.3911], ["Cr", "1a", 0.693, 0.7009, 0.9131], ["O", "1a", 0.097, 0.4226, 0.6952], ["O", "1a", 0.28, 0.9275, 0.1903], ["O", "1a", 0.4078, 0.8046, 0.6984], ["O", "1a", 0.5839, 0.308, 0.2033], ["O", "1a", 0.8065, 0.0842, 0.7201], ["O", "1a", 0.8879, 0.5874, 0.2214]], "relaxed_in": "r²SCAN+U (U = 1.7 eV on Mn and 1 eV on Cr)", "starting_structure": "a calculated one from the Alexandria database"}, "values": {"band_gap_eV": 2.57, "gap_type": "indirect, but nearly direct", "least_direct_gap_eV": 2.59, "sizes_of_the_largest_moments_within_atomic_spheres_μB": {"Mn": 3.34, "Cr": 2.43}}, "ground_state": {"method": "r²SCAN+U", "program": "dft", "energy_above_hull_meV_per_atom": 60, "band_gap_eV": 1.15, "magnetic_order": "antiferromagnetic"}, "notes_on_the_results": {"notes": ["The remaining notes are on the crystal's structure and ground state.", "In rougher runs, whose k-points may differ, another magnetic order has nearly the lowest one's energy, and a gap in r²SCAN+U that is about 0.7 eV narrower."]}, "run_times": {"this_property": ["HSE06 single point with band energies (20 atoms, 40 k-points, bands at 8 k-points, spin-polarised): 2.1 min on 16 vCPUs (AMD EPYC)."]}}